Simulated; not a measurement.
{"formula": "AgRe4O8F13", "space_group": "C2", "property": "relaxed structure and formation energy", "method": {"name": "r²SCAN+rVV10", "program": "our DFT code", "known_error": "On layered crystals in our tests, it missed measured formation enthalpies by 0.08 eV per atom and volumes by 1.9% on average; but in 131 F-rich crystals, r²SCAN+rVV10, mostly without a U, made every volume smaller than the measured one, by 6% on average. Its competing phases and elements may have used any of our builds. Put on one zero, their energies agreed within 0.13 meV per atom in nine of ten, but about one magnetic run in fifty ended in another state."}, "notes": ["The values with spin–orbit coupling rest on a further run, with no atom moved. All the others leave it out. In our tests on six compounds, our DFT code and VASP differed by 0.01 eV per atom on average in the coupling's effect on the formation energy.", "The hull is built from a list of measured and predicted phases of these elements, in the same method. Most of those were relaxed by a learned potential and then loosely by DFT, which in a few left the potential's cell as it was.", "In our tests the cohesive energies of 22 transition metals missed by 0.4 eV per atom on average, and a compound carries its elements' errors in proportion.", "A label such as Re1 counts that element's sites, in the structure's order.", "The formation energy is relative to fcc Ag, hcp Re, O₂ molecules and F₂ molecules.", "r²SCAN+rVV10 puts Cu's and Ag's filled d levels too high, so such a compound's gap is typically 1 to 2 eV too narrow, and can close.", "With spin–orbit coupling a gap in r²SCAN+rVV10 is usually too narrow, so it needn't be nearer the real one than the gap without."], "structure": {"cell": {"a": 27.102, "b": 4.832, "c": 5.232, "beta": 96.72}, "sites": [["Ag", "2a", 0, 0, 0], ["Re", "4c", 0.0746, 0.4173, 0.544], ["Re", "4c", 0.1964, 0.9407, 0.1078], ["O", "4c", 0.0765, 0.2379, 0.266], ["O", "4c", 0.1323, 0.5436, 0.6077], ["O", "4c", 0.1443, 0.7556, 0.1143], ["O", "4c", 0.1818, 0.2403, 0.2409], ["F", "2b", 0, 0.2624, 0.5], ["F", "4c", 0.0446, 0.7274, 0.3817], ["F", "4c", 0.0462, 0.568, 0.8366], ["F", "4c", 0.0822, 0.1066, 0.756], ["F", "4c", 0.1859, 0.0472, 0.7678], ["F", "4c", 0.2328, 0.6193, 0.9377], ["F", "4c", 0.2334, 0.7915, 0.3894]], "relaxed_in": "r²SCAN+rVV10", "before_relaxation": {"source": "a guess, made by putting other elements into another crystal's structure, and relaxing or resizing it with learned potentials", "space_group": "P1", "cell": {"a": 5.189, "b": 5.29, "c": 14.031, "alpha": 81.4, "beta": 79.39, "gamma": 89.99}, "sites": [["Ag", "1a", 0, 0, 0], ["Re", "1a", 0.1584, 0.1165, 0.6008], ["Re", "1a", 0.4619, 0.4187, 0.149], ["Re", "1a", 0.6131, 0.5791, 0.8516], ["Re", "1a", 0.7593, 0.8832, 0.3986], ["O", "1a", 0.3038, 0.1851, 0.6914], ["O", "1a", 0.3071, 0.3259, 0.2649], ["O", "1a", 0.4883, 0.8008, 0.3605], ["O", "1a", 0.5728, 0.6811, 0.7364], ["O", "1a", 0.6318, 0.6864, 0.1564], ["O", "1a", 0.7918, 0.3135, 0.8408], ["O", "1a", 0.8492, 0.1996, 0.6386], ["O", "1a", 0.9954, 0.8161, 0.308], ["F", "1a", 0.0341, 0.0075, 0.4753], ["F", "1a", 0.114, 0.7679, 0.6395], ["F", "1a", 0.189, 0.5921, 0.1003], ["F", "1a", 0.2656, 0.4001, 0.5091], ["F", "1a", 0.2919, 0.4044, 0.8986], ["F", "1a", 0.3303, 0.1434, 0.0919], ["F", "1a", 0.4266, 0.8506, 0.912], ["F", "1a", 0.5088, 0.9905, 0.5246], ["F", "1a", 0.6565, 0.4904, 0.0001], ["F", "1a", 0.7493, 0.2053, 0.152], ["F", "1a", 0.7535, 0.232, 0.3611], ["F", "1a", 0.7753, 0.5986, 0.4899], ["F", "1a", 0.9039, 0.7902, 0.8513]]}}, "values": {"formation_energy_eV_per_atom": -2.095, "energy_above_hull_meV_per_atom": 0, "cohesive_energy_eV_per_atom": 4.77, "band_gap_eV": 2.54, "gap_is_direct": false, "least_direct_gap_eV": 2.6, "density_g_per_cm3": 5.99, "volume_Å3_per_atom": 13.09, "magnetic_order": "none", "formation_energy_with_spin_orbit_eV_per_atom": -2.082, "band_gap_with_spin_orbit_eV": 2.29, "least_direct_gap_with_spin_orbit_eV": 2.36, "dimensions_of_bonding": 2, "is_polar": true, "nearest_neighbours_Å": {"Re–O": 1.67, "Re–F": 1.83, "Ag–F": 2.57}, "neighbours": {"Ag": "8 F at 2.57 to 2.91 Å and 2 O at 2.62 Å [2 more F at 3.18 Å]", "Re1": "2 O at 1.67 and 1.70 Å and 4 F (2 at 1.86, 1 at 1.93 and 1 at 2.14 Å) [ReO₂F₄ octahedron, uneven bonds, angles 76 to 104°]", "Re2": "2 O at 1.67 Å and 4 F (2 at 1.83 to 1.84 and 2 at 2.09 to 2.14 Å) [ReO₂F₄ octahedron, uneven bonds, angles 77 to 102°]", "O1": "1 Re at 1.70 Å and 1 Ag at 2.62 Å (Re–O–Ag 125°)", "O2, O3 and O4": "1 Re at 1.67 Å", "F1": "2 Re at 2.14 Å (139° apart) and 2 Ag at 2.91 Å", "F2, F3 and F4": "1 Re at 1.86 to 1.93 Å and 1 Ag at 2.57 to 2.74 Å (Re–F–Ag 113 to 155°)", "F5 and F7": "1 Re at 1.83 to 1.84 Å", "F6": "2 Re at 2.09 and 2.14 Å (145° apart)"}, "shortest_distances_of_other_pairs_Å": {"Ag–Re": 3.86}, "lowest_mixture_of_other_formulas": [{"formula": "ReO2F3", "space_group": "P2_1/c", "share_of_atoms": 0.692, "formation_energy_eV_per_atom": -2.163, "structure_is_from": "the Materials Project"}, {"formula": "AgReO2F4", "space_group": "P-42_1m", "share_of_atoms": 0.308, "formation_energy_eV_per_atom": -1.924, "structure_is_by_analogy": true}], "energy_above_that_mixture_meV_per_atom": -6}, "notes_on_the_results": {"notes": ["DFT reaches this structure both by itself and after a learned potential has taken the relaxation's first steps. No distortion of lower symmetry was looked for, except any that an order of spins or orbitals brings, so the crystal may be unstable against one.", "The crystal's relaxation began in space group P1 with 26 atoms in the primitive cell, and ended within 0.03 Å of the higher symmetry of space group C2.", "Through its 2 O and 8 F, Ag shares edges with 4 Re, and corners with 2 Ag and 4 Re. Through its 2 O and 4 F, Re1 shares edges with 2 Ag, and corners with 2 Ag and 1 Re (Re–F–Re 139°). Through its 2 O and 4 F, Re2 shares corners with 2 Re (Re–F–Re 145°).", "The strongest bonds, judged by their lengths, form layers and chains, and the shortest contact between those is F–F at 2.77 Å. That joins two of one kind of part, and not parts of different kinds.", "No other structure of this formula was found to lie lower.", "No moments survive from a start with parallel spins.", "The band gap is indirect, from Γ to the zone-boundary point k = (0.5, 0.5, 0). The least direct gap lies at the zone-boundary point k = (0.5, 0.5, −0.5). Here k is in the reciprocal axes of the conventional cell."]}, "run_times": {"relaxation_and_ground_state": ["The learned potential PET-MAD, first guess at the structure, which DFT may not use (26 atoms): 29 s on 4 vCPUs (Intel Xeon).", "Our DFT code, r²SCAN+rVV10 single point, 3 runs (26 atoms): from 10 s (24 k-points) to 32 s (32 k-points, spin-polarised) on 16 vCPUs (Intel Xeon), summing to 62 s.", "Our DFT code, r²SCAN+rVV10 relaxation, 4 runs (26 atoms): from 11 s (24 k-points, 2 steps) to 47 s (144 k-points, 2 steps) on 16 vCPUs (Intel Xeon), summing to 2.2 min.", "Our DFT code, r²SCAN+rVV10 single point with band energies, 2 runs (26 atoms, 36 k-points): 28 s (bands at 45 k-points) and 67 s (bands at 131 k-points) on 16 vCPUs (Intel Xeon).", "Our DFT code, r²SCAN+rVV10+SOC single point with band energies, 2 runs (26 atoms, 24 k-points): 38 s (with a search for the band edges over many further k-points) and 72 s (bands at 12 k-points) on 16 vCPUs (Intel Xeon).", "Together these used 1.8 vCPU-hours."]}}